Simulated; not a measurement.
{"formula": "NaAgCdS2", "space_group": "P3m1", "property": "band gap", "method": {"name": "HSE06, without phonons or spin–orbit coupling, but for the values that name the coupling", "program": "dft", "known_error": "In our tests on 80 compounds of Cu or Ag, HSE06 missed the measured gap by 0.35 eV on average, and was usually too narrow."}, "values": {"band_gap_eV": 0.94, "gap_type": "direct", "valence_top_at": "Γ", "conduction_bottom_at": "Γ", "least_direct_gap_eV": 0.94, "band_gap_with_spin_orbit_eV": 0.88}, "structure": {"cell": {"a": 4.231, "c": 7.03}, "sites": [["Na", "1a", 0, 0, 0], ["Ag", "1b", "1/3", "2/3", 0.3067], ["Cd", "1c", "2/3", "1/3", 0.6017], ["S", "1b", "1/3", "2/3", 0.7413], ["S", "1c", "2/3", "1/3", 0.2335]], "relaxed_in": "r²SCAN", "starting_structure": "a calculated one, made by putting other elements into a structure from the Materials Project or the Crystallography Open Database and relaxing it with the learned potential PET-OMat"}, "ground_state": {"method": "r²SCAN", "program": "dft", "energy_above_hull_meV_per_atom": 26, "band_gap_eV": 0.35, "magnetic_order": "none"}, "notes_on_the_results": {"notes": ["The gap with spin–orbit coupling is HSE06's, less the 0.06 eV that the coupling takes from the gap in r²SCAN on this structure."]}, "run_times": {"this_property": ["HSE06 single point, 2 runs (5 atoms, 196 k-points): 10 s each on 16 vCPUs (AMD EPYC).", "r²SCAN+SOC single point with band energies (5 atoms, 196 k-points, with a search for the band edges over many further k-points): 9 s on 16 vCPUs (Intel Xeon).", "Together these used 7.7 vCPU-minutes.", "Of these, the runs added for a study of the band edges with spin–orbit coupling (methods run: r²SCAN+SOC) used 2.4 vCPU-minutes.", "A calculation may also rest on runs that weren't added for it."]}}